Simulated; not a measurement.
{"formula": "Dy2O3", "space_group": "C2/m", "property": "point defect", "of": {"defect": "C on O's site", "site": ["O", "2a", 0, 0, 0]}, "method": {"name": "HSE06 supercell at one k-point, with the atoms held where r²SCAN left them after a search in PBEsol, and corrected for its size", "program": "VASP 6.6.1, with our DFT code for the band gap and the permittivities, and pydefect 0.10.1 for the correction", "known_error": "Only two deep acceptors' levels were checked, which were 0.06 and 0.13 eV deeper than measured."}, "notes": ["The remaining notes are on the crystal's structure and ground state.", "Dy is calculated as trivalent, with its 4f electrons held in the core, so their moment and levels are left out. Its PAW file is pslibrary's, regenerated with an added f projector that was set by agreement with VASP.", "The gap in r²SCAN is usually too narrow, but the 4f levels that are left out, above all Pr's and Tb's, can really lie inside a wide gap, and make the real one narrower still."], "caution": "Some of these results are doubtful; see the notes after them.", "values": {"host_band_gap_eV": 5.56, "stable_charges": null, "transition_levels": [{"charges": "+4/+3", "above_valence_band_eV": 2.29, "below_conduction_band_eV": 3.27}, {"charges": "+3/0", "above_valence_band_eV": null, "below_conduction_band_eV": null}, {"charges": "0/-1", "above_valence_band_eV": 2.86, "below_conduction_band_eV": 2.7}, {"charges": "-1/-2", "above_valence_band_eV": 3.52, "below_conduction_band_eV": 2.03}]}, "structure": {"cell": {"a": 13.91, "b": 3.486, "c": 8.596, "beta": 100.07}, "sites": [["Dy", "4i", 0.135, 0, 0.487], ["Dy", "4i", 0.1907, 0, 0.1373], ["Dy", "4i", 0.4669, 0, 0.1869], ["O", "2a", 0, 0, 0], ["O", "4i", 0.0287, 0, 0.6564], ["O", "4i", 0.2941, 0, 0.3764], ["O", "4i", 0.3251, 0, 0.0299], ["O", "4i", 0.3721, 0, 0.7175]], "relaxed_in": "r²SCAN", "starting_structure": "a calculated one from the Open Quantum Materials Database"}, "ground_state": {"method": "r²SCAN", "program": "our DFT code", "energy_above_hull_meV_per_atom": 27, "magnetic_order_without_4f_moments": "none"}, "notes_on_the_results": {"notes": ["Charges from +4 to −2 were calculated, in a supercell of 75 atoms whose images lie 10.2 Å apart. There, at one mean-value k-point, away from Γ, VASP relaxed 22 defect structures with PBEsol, and then, with r²SCAN, the best at each charge that the defect held. A relaxation stops, often at its first step in the second functional, once it is predicted to gain under 4 meV more in the first or 8 meV in the second, and that gain is counted. One that runs out of steps may have up to 50 meV left. The size correction (after Kumagai and Oba) uses a static permittivity of 18 to 28 by axis. Of three sites it is on the one that is lowest at a charge of −2, by 1.02 and 1.28 eV in PBEsol. Its other charges were started only there, and on another site its levels may differ. Of the five sites that O has, only three were calculated.", "VASP then ran HSE06 on eight of the defect's structures and on the perfect cell, with the atoms held. Those are the states that were stable in r²SCAN or might become so, and the hybrid hasn't tested any other charge. The valence-band top is the perfect cell's highest level, moved by r²SCAN's step from its k-point to the true top, and the gap of 5.6 eV is HSE06's by our DFT code. The 4f electrons of Dy are held in the core, so any band edge, level or trapping that they would bring is left out.", "The study in r²SCAN has these doubts. The closed shell at a charge of +2 came out unstable beside a stable open one, from whose structure it wasn't started. So a lower form or spin of it may have been missed, and its energy and levels aren't settled. The hybrid ran only on its structures, so a level beside a charge of +2 isn't settled here either.", "As the Fermi level rises through the gap, the defect's charge seems to go from +4 to +3, then 0, then −1, then −2. (+4/+3) lies 2.29 eV above the valence-band top and 3.27 eV below the conduction-band bottom. (+3/0) isn't settled, and came out 2.61 eV above the valence-band top and 2.95 eV below the conduction-band bottom. It takes more than one electron at once (negative U), and there the charge +2 lies 0.50 eV higher and +1 lies 0.98 eV higher. (0/−1) lies 2.86 eV above the valence-band top and 2.70 eV below the conduction-band bottom. (−1/−2) lies 3.52 eV above the valence-band top and 2.03 eV below the conduction-band bottom.", "Counting from the valence-band top, the study from r²SCAN's energies, in the same gap, has (+4/+3) at 2.20 eV; (+3/0) at 2.43 eV; (0/−1) at 2.90 eV; (−1/−2) at 3.60 eV. Not all of that study's levels are settled.", "At a charge of −2, it has 6 Dy at 2.42 to 2.56 Å, where O had 6 Dy at 2.47 to 2.71 Å. At a charge of −1, with one unpaired electron and 51% of the atoms' spin on one C, it has 6 Dy at 2.45 to 2.64 Å, where O had 6 Dy at 2.47 to 2.71 Å. At a charge of 0, with two unpaired electrons and 59% of the atoms' spin on one C, it has 6 Dy at 2.53 to 2.72 Å and 6 O at 3.04 Å, where O had 6 Dy at 2.47 to 2.71 Å and 6 O at 3.04 Å. At a charge of +3, with one unpaired electron and 47% of the atoms' spin on one C, it has 2 O at 1.41 Å and 3 Dy at 2.33 to 2.52 Å, where O had 6 Dy at 2.47 to 2.71 Å (of which 3 Dy are now 3.84 to 4.29 Å away), and lies 1.8 Å off the site. At a charge of +4, it has 2 O at 1.34 Å and 3 Dy at 2.47 to 2.53 Å, where O had 6 Dy at 2.47 to 2.71 Å (of which 3 Dy are now 4.08 to 4.38 Å away), and lies 2.0 Å off the site.", "At a charge of +4, HSE06 leaves a force of 0.9 eV/Å, net of any in the perfect cell, on an atom, so that state might gain up to some tenths of an eV by relaxing.", "No charge more positive than +4 was calculated, though it may reach one, so a level may be missing. Each charge's spin was chosen in PBEsol, at a k-point that splits degenerate levels, so a higher one may be the true one. At a charge of +4 it has moved so far that it is really an interstitial beside a vacancy. Only the nearest neighbours are listed, so longer bonds may be left out.", "HSE06 often makes so wide a gap too narrow, by a few tenths of an eV or, in the widest, by over 2 eV, so levels may lie further from one edge or both than is given, and one just inside the true gap may be missed.", "The remaining notes are on the crystal's structure and ground state.", "The crystal lies 27 meV per atom above another structure of this formula, one from the Materials Project in space group Ia-3."]}, "run_times": {"this_property": ["Our DFT code, r²SCAN single point (15 atoms, 60 k-points): 9 s on 4 vCPUs (AMD EPYC).", "Our DFT code, HSE06 single point with band energies (15 atoms, 36 k-points, bands at 4 k-points): 94 s on 16 vCPUs (AMD EPYC).", "Our DFT code, r²SCAN single point with band energies (15 atoms, 108 k-points, bands at 4 k-points): 11 s on 4 vCPUs (AMD EPYC).", "Our DFT code, r²SCAN DFPT Γ-point phonons, permittivity and Born charges with their ground state (15 atoms, 60 k-points, 80-point k-mesh for the field's response in a reduced basis, 192-point k-mesh for the sum of the electric susceptibility): 12 min on 16 vCPUs (Intel Xeon).", "pydefect, finite-size charge corrections, 36 runs: 2 to 4 s each on 4 vCPUs, summing to 1.7 min.", "Its runs, timed or not, include those on the perfect crystal, and the semilocal search for the defect's structures."]}}